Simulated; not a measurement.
{"formula": "Nb3B4", "space_group": "Immm", "property": "surface energy and work function", "of": {"face": "(0 0 1)", "termination": "Nb, with B at 0.74 Å beneath it as cut"}, "method": {"name": "r²SCAN on a slab", "program": "dft", "known_error": "In our r²SCAN tests, work functions were 0.2 eV too low on average and up to 0.7 (37 faces of 16 crystals), and five elements' mean surface energies within 21% of measurement; compounds' are untested."}, "notes": ["The surface stress is rough: in our test on one face of a metal, it went from 0.8 to 1.9 N/m with the mesh and the thickness.", "The cut breaks 38.5 Nb–Nb (2.93 Å) and 19.2 Nb–B (2.57 Å) bonds per nm², for the two new faces together.", "The slab is bare and stoichiometric. A learned potential (PET-OMat) chose its cut and starting positions, from which r²SCAN relaxed it. A reconstruction may have been missed, and no other thickness was tried."], "values": {"surface_energy_J_per_m2": 3.22, "work_function_eV": 3.93, "tensile_surface_stress_averaged_over_directions_N_per_m": 4.7, "outer_atoms_move_out_from_slab_middle_A": {"Nb": -0.06}}, "measured": ["Measured on Nb3B4 (Immm): work function 3.88 eV (extrapolated to 0 K from linear high-temperature dependence).", "Measured on Nb3B4 (Immm): work function 3.89 eV (298 K)."], "structure": {"cell": {"a": 3.145, "b": 3.304, "c": 14.088}, "sites": [["Nb", "2a", 0, 0, 0], ["Nb", "4j", 0.5, 0, 0.185], ["B", "4i", 0, 0, 0.4359], ["B", "4j", 0.5, 0, 0.3675]], "relaxed_in": "r²SCAN", "starting_structure": "a calculated one from the Materials Project", "slab": {"atoms": 14, "thickness_A": 14.1, "surface_cell": {"a": 3.14, "b": 3.3, "gamma": 90.0}}}, "ground_state": {"method": "r²SCAN", "program": "dft", "energy_above_hull_meV_per_atom": 0, "magnetic_order": "none"}, "run_times": {"this_property": ["The learned potential PET-OMat, first guess at the structure, which DFT may not use (7 atoms): 9 s on 4 vCPUs (Intel Xeon).", "The learned potential PET-OMat, screening and relaxations of candidate slabs, 3 runs (at most 112 atoms): from 42 s (1 face) to 2.0 min (14 faces) on 16 vCPUs (AMD EPYC), summing to 3.7 min.", "r²SCAN relaxation in a fixed cell, 5 runs (cell with vacuum): from 41 s (14 atoms, 132 k-points, 5 steps) to 7.7 min (56 atoms, 36 k-points, 7 steps) on 16 vCPUs (AMD EPYC), summing to 20 min.", "r²SCAN single point, 9 runs: from 12 s (14 atoms, 306 k-points, cell with vacuum) to 3.9 min (56 atoms, 72 k-points, cell with vacuum) on 16 vCPUs, summing to 9.0 min.", "Together these used 8.8 vCPU-hours.", "These runs were for 5 cuts of its faces together."]}}